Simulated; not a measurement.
{"step": "CH3CHCHC* → CH3CCHC* + H*", "face": "θ-CuAl₂(001)", "about": "Part of a network of reactions for the thermal atomic layer deposition of CuAl2 on itself. The slab was cut from the crystal at rev-vdW-DF2's lattice (a = 6.044, c = 4.870 Å), and is 7.1 Å thick, with its lowest 55% of atoms held and Al outermost. In rev-vdW-DF2 it had the lowest surface energy of 29 endings of 9 low-index faces that aren't polar, each in its smallest cell, at chemical potentials midway between those of the film's equilibria with its two neighbouring solids. In rev-vdW-DF2's tests of this slab with Cl, CO and an adatom, a finer k-mesh than the energies' moved an energy of adsorption by up to 0.07 eV (5.8%), a wider cell (where the site was the same) by 0.02 eV (1.8%), and more held layers by 0.10 eV (8.0%), where the percentages are of those energies' mean size. The film is taken to be this form of the crystal, though it may grow in another, or be amorphous.", "method": "Plane-wave PAW DFT in our DFT code. rev-vdW-DF2 made the structures and vibrations, from starts that learned potentials proposed, and r²SCAN+rVV10, optB88-vdW and RPBE are single points on those structures. optB88-vdW is close kin to rev-vdW-DF2, so their agreement shows little, and RPBE has no dispersion, so it binds large fragments too weakly. A star marks what is adsorbed. Each fragment is alone in its cell on a clean face, where a film that grows is crowded and rough. Energies are electronic, with no zero-point energy unless they say so. The slab is Al64Cu24, with its lowest 48 atoms held, in a cell of 1.46 nm² by 25 Å, with a dipole correction. Its k-mesh is 3×3 for structures and 3×3 for energies, which are extrapolated from a Gaussian smearing of 0.2 eV. Each energy had a search for lower electronic states. rev-vdW-DF2's also tested for a magnet, and the other methods have spin only where it found one. Wavenumbers are with the slab held still, so by the reduced mass the stretch of a bond to one of its atoms is too low, by up to about half where that atom is much the lighter. Reactants and products are each at their lowest found, and apart, from runs that aren't among those timed here. Atoms count as bonded within 1.22 times the sum of their covalent radii plus 0.1 Å, and hollows of different stacking aren't told apart.", "search": "The learned potential PET-MAD began 18 scans and 40 guesses with the bonds half made, and refined the lowest, which it also tried at 24 other places. Another learned potential climbed from 32 copies of the lowest tops. DFT tried 2 of the lowest paths, and a lower one may exist. Moves between sites and conformers are taken to be faster than the step. One calculator jumped between all these structures, which is the likely cause of any warning on its trajectory's energy.", "known_errors": ["Against 15 barriers of small molecules on Ru, Rh, Ir and NiAl, derived from measurements (three are those of functionals that match molecular beams, one of them RPBE), the mean absolute error was 0.41 eV (46% of the mean size) in rev-vdW-DF2, 0.50 (55%) in r²SCAN+rVV10, 0.35 (39%) in optB88-vdW and 0.16 (18%) in RPBE. On average rev-vdW-DF2 put the 7 from the gas 0.56 eV (77%) too low, the 5 splittings on the surface 0.29 eV (31%) too low and the 3 recombinations 0.28 eV (22%) too high. In rev-vdW-DF2, 29 differences between them of over 0.2 eV (0.87 on average) were 58% off, and 86% had the right sign. So rev-vdW-DF2 missed our pass mark (0.2 eV and 25%, with differences under 50% off and 85% right in sign). RPBE met it. Trends between faces are barely tested. No measured case had a halogen, a precursor or a large ligand, or was on Mo or a silicide.", "A random 162 steps were searched again on PET-MAD alone, about three times as hard and from another seed. In rev-vdW-DF2 its top was over 0.1 eV lower (about 14% of a typical barrier) in 24, and that much higher in 11. Only 10 of the lower ones were converged saddles that lead to the products, and those were at most 0.5 eV lower.", "As a test of the program alone, VASP made r²SCAN+rVV10 single points on the same structures for 1099 steps of smaller fragments without spin. Its barriers differed from our DFT code's by a mean 0.004 eV (0.6% of their mean size), and by at most 0.03."], "outcome": "The top is a saddle that was converged on DFT's forces, with a negative curvature along its mode. DFT relaxations from its two sides gave the structures before and after it. Those could stop at 0.05 eV/Å, so either may be a shelf and no true minimum.", "top_above_the_reactants_eV": {"rev-vdW-DF2": 1.3, "r²SCAN+rVV10": 1.33, "optB88-vdW": 1.33, "RPBE": 1.39, "range": "0.09 eV, 7% of their mean size (0.03 eV without RPBE)"}, "reaction_energy_eV": {"rev-vdW-DF2": 0.5, "r²SCAN+rVV10": 0.65, "optB88-vdW": 0.4, "RPBE": 0.42, "range": "0.25 eV, 51% of their mean size (0.25 eV without RPBE)", "signs": "agree"}, "rates": {"about": "By transition-state theory, at kT/h over the highest in free energy of the top and the two sides, with no tunnelling, diffusion or count of equivalent paths. Where two fragments meet, a constant is per site, and is to be multiplied by both coverages. The adsorbate's atoms vibrate harmonically on a rigid slab, with imaginary modes and those under 50 cm⁻¹ raised to that, which understates the entropy of what is loosely bound.", "°C": [200, 300, 400], "forward": {"rev-vdW-DF2_zero_point_change_to_the_top_eV": -0.19, "rev-vdW-DF2_prefactor_over_the_top_at_300_°C_per_s": "8.7e+12", "log10_rate_constant_per_s": {"rev-vdW-DF2": [1.0, 3.1, 4.6], "r²SCAN+rVV10": [0.6, 2.9, 4.4], "optB88-vdW": [0.7, 2.9, 4.4], "RPBE": [0.0, 2.4, 4.0], "range": [1.0, 0.7, 0.6], "range_without_RPBE": [0.4, 0.2, 0.2]}}, "backward": {"rev-vdW-DF2_zero_point_change_to_the_top_eV": -0.05, "rev-vdW-DF2_prefactor_over_the_top_at_300_°C_per_s": "4.0e+12", "log10_rate_constant_per_s": {"rev-vdW-DF2": [4.5, 6.0, 7.0], "r²SCAN+rVV10": [5.8, 7.0, 7.9], "optB88-vdW": [3.2, 4.8, 6.0], "RPBE": [2.7, 4.5, 5.7], "range": [3.1, 2.5, 2.2], "range_without_RPBE": [2.6, 2.2, 1.9]}}}, "in_rev-vdW-DF2": {"apart": {"CH3CHCHC*": "C to 3 Al; C to 1 Al (×2)", "CH3CCHC*": "C to 3 Al; C to 1 Al", "H*": "H to 1 Al"}, "along_the_path": {"before": {"eV_against_the_top_on_the_structures_mesh": -1.31, "parting_C4–H5_Å": 1.11, "bonded": "C to 3 Al; C to 1 Al (×2)"}, "top": {"eV_against_the_top_on_the_structures_mesh": 0.0, "parting_C4–H5_Å": 1.66, "bonded": "C to 3 Al; C to 1 Al; H to 1 Al and 1 Cu"}, "after": {"eV_against_the_top_on_the_structures_mesh": -0.33, "parting_C4–H5_Å": 2.72, "bonded": "C to 3 Al; C to 1 Al; H to 2 Al and 1 Cu"}}, "at_the_top": {"bonds_to_the_slab_Å": {"C1–Al(s)": [1.99, 2.02, 2.03], "C4–Al(s)": [2.03], "H5–Cu(s)": [1.77], "H5–Al(s)": [1.93]}, "own_bonds_Å": {"C1–C2": 1.44, "C2–H3": 1.1, "C2–C4": 1.4, "C4–C6": 1.51, "C6–H7": 1.1, "C6–H8": 1.11, "C6–H9": 1.1}, "bader_charge_e": -2.82, "bader_charges_e": {"C1": -1.9, "C2": -0.05, "H3": 0.01, "C4": -0.64, "H5": -0.25, "C6": 0.02, "H7": 0.0, "H8": -0.02, "H9": -0.0}, "work_function_eV": {"clean": 4.06, "with_it": 4.02}, "d_band_centre_of_the_bonded_atoms_when_clean_eV": -3.8, "largest_move_of_a_slab_atom_Å": 0.74, "wavenumbers_cm-1": "871i 81 128 175 223 244 371 415 467 497 628 778 834 916 937 1010 1066 1145 1237 1347 1368 1415 1429 2887 2921 2938 2969", "structure_Å": "C1 0.00 0.00 1.23; C2 -0.34 0.95 2.25; H3 0.21 0.92 3.21; C4 -1.26 2.00 2.08; H5 -0.64 2.75 0.73; C6 -1.42 3.04 3.16; H7 -2.40 2.96 3.66; H8 -1.37 4.06 2.75; H9 -0.64 2.95 3.94; Al(s) -1.43 -0.71 0.04; Al(s) 0.70 1.30 -0.15; Al(s) 1.34 -1.34 0.48; Al(s) -2.46 2.18 0.45; Cu(s) -0.35 3.38 -0.90"}}, "doubts": ["Some of these results are doubtful; see the notes after them."], "notes_on_the_results": {"doubts": ["CH3CCHC* moves an atom of the slab by 0.76 Å, so it doesn't simply lie on the face as that was cut."]}, "run_times": ["a search for a fragment's poses with the learned potential PET-MAD (97 atoms): 422 s on 16 vCPUs (AMD EPYC).", "a search for a step's saddles with the learned potential PET-MAD (97 atoms): 966 s on 16 vCPUs (AMD EPYC).", "rev-vdW-DF2 search for a saddle and its ends in our DFT code, with the learned potential PET-MAD choosing the steps (97 atoms): 795 s on 16 vCPUs (AMD EPYC).", "rev-vdW-DF2 relaxation of a slab in our DFT code (88 atoms): 45 s on 16 vCPUs (AMD EPYC).", "rev-vdW-DF2 single point on a slab in our DFT code, with a search for lower electronic states, 3 runs (88 to 97 atoms): 29 to 248 s each on 16 vCPUs (AMD EPYC).", "r²SCAN+rVV10 single point on a slab in our DFT code, with a search for lower electronic states, 2 runs (88 to 97 atoms): 112 to 147 s each on 16 vCPUs (AMD EPYC).", "optB88-vdW single point on a slab in our DFT code, with a search for lower electronic states, 2 runs (88 to 97 atoms): 32 to 49 s each on 16 vCPUs (AMD EPYC).", "RPBE single point on a slab in our DFT code, with a search for lower electronic states, 2 runs (88 to 97 atoms): 34 to 36 s each on 16 vCPUs (AMD EPYC).", "searches for saddles and their ends with a learned potential, and not DFT (97 atoms): 28 s on one shared H100.", "rev-vdW-DF2 force constants of an adsorbate by finite differences in our DFT code, 2 runs (97 atoms): 637 to 806 s each on 16 vCPUs (AMD EPYC)."]}